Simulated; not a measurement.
{"formula": "BaNb3S6", "space_group": "P6_3/mcm", "property": "electric field gradients and quadrupole couplings", "method": {"name": "r²SCAN", "program": "dft", "known_error": "In our tests on 74 crystals, 83 quadrupole couplings of various elements lay typically 10% from the measured ones, and within 25% four times in five, though small ones can be far off."}, "notes": ["The gradients are for atoms at rest. Vzz is the tensor's principal value of largest size. A coupling is the size of eQVzz/h, for the isotope's tabulated quadrupole moment Q (Stone, IAEA, INDC(NDS)-0833, 2021). A site's number counts its element's sites in the structure's order."], "caution": "Some of these results are doubtful; see the notes after them.", "structure": {"cell": {"a": 5.856, "c": 15.876}, "sites": [["Ba", "2b", 0, 0, 0], ["Nb", "2a", 0, 0, 0.25], ["Nb", "4c", "1/3", "2/3", 0.25], ["S", "12k", 0.3361, 0, 0.1528]], "relaxed_in": "r²SCAN", "starting_structure": "a guess, made by putting other elements into another crystal's structure, and relaxing or resizing it with learned potentials"}, "values": {"sites": {"Ba": {"Vzz_1e21_V_per_m2": -15.6, "asymmetry": 0.0, "isotope": "137Ba", "quadrupole_coupling_size_MHz": 88.8, "highest_NQR_line_MHz": 44.4}, "Nb1": {"Vzz_1e21_V_per_m2": -4.22, "asymmetry": 0.0, "Vzz_axis": "along c", "isotope": "93Nb", "quadrupole_coupling_size_MHz": 32.7, "highest_NQR_line_MHz": 5.44}, "Nb2": {"Vzz_1e21_V_per_m2": -3.77, "asymmetry": 0.0, "Vzz_axis": "along c", "isotope": "93Nb", "quadrupole_coupling_size_MHz": 29.2, "highest_NQR_line_MHz": 4.87}, "S": {"Vzz_1e21_V_per_m2": -2.43, "asymmetry": 0.25, "isotope": "33S", "quadrupole_coupling_size_MHz": 4.07, "highest_NQR_line_MHz": 2.06}}}, "ground_state": {"method": "r²SCAN", "program": "dft", "energy_above_hull_meV_per_atom": 0, "magnetic_order": "none"}, "notes_on_the_results": {"notes": ["By Löwdin's projections, Nb1's d orbitals hold 4.12 electrons, and dxy + dx²−y² − (dxz + dyz)/2 − dz² is 0.00, with z along the axis of Vzz; Nb2's d orbitals hold 4.13 electrons, and dxy + dx²−y² − (dxz + dyz)/2 − dz² is +0.06, with z along the axis of Vzz. These counts move charge from anions to cations, so they compare only between sites with like neighbours, and to about 0.03 electron. A positive imbalance makes Vzz more positive, but uneven p orbitals, which aren't counted, often outweigh it.", "At Ba and S, a coarser mesh of k-points may change the gradient by up to a quarter, or by 0.04 × 10²¹ V/m² where it is small."]}, "run_times": {"this_property": ["r²SCAN single point with electric field gradients, 2 runs (20 atoms): 10 s (324 k-points) and 14 s (484 k-points) on 16 vCPUs (AMD EPYC).", "r²SCAN single point (20 atoms, 324 k-points): 18 s on 16 vCPUs (AMD EPYC).", "Together these used 11 vCPU-minutes."]}}